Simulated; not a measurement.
{"formula": "TlTi2F7", "space_group": "Cmmm", "property": "magnetic ground state among collinear orders", "method": {"name": "r²SCAN+U (U = 1.4 eV on Ti)", "program": "dft", "known_error": "On oxides and halides with a U in our tests, it told rightly whether a magnet has a net moment or is an antiferromagnet in 158 of 184, missed measured ordered moments by 0.3 μB on average, and gave an order to 10 of 11 that really have none. Its competing phases and elements may have used any of our builds. Put on one zero, their energies agreed within 0.13 meV per atom in nine of ten, but about one magnetic run in fifty ended in another state."}, "notes": ["The moments are spins alone, and a site's is that within a sphere whose radius is about 0.4 of its atom's shortest bond.", "The values with spin–orbit coupling rest on a further run, with no atom moved and the spins started along c. All the others leave it out.", "In our tests on five chlorides and bromides, the gap in r²SCAN with a U was up to 1.5 eV too narrow. We have tested no fluoride, whose gap may be several eV too narrow.", "A U can give moments to a compound with one d electron that really has none, as it does the metal SrVO₃, and VO₂, whose ions really pair."], "caution": "Some of these results are doubtful; see the notes after them.", "values": {"magnetic_order": "antiferromagnetic", "kind_of_order_is_decided_in_this_method": true, "net_moment_μB_per_formula_unit": 0.0, "site_moments_μB": {"Ti": [0.73, -0.73]}, "with_spin_orbit": {"sizes_of_spin_moments_μB": {"Ti": 0.73}}, "without_it_on_the_same_k_points": {"sizes_of_spin_moments_μB": {"Ti": 0.73}}, "list_of_orders": [{"order": "the ground state's order (spins opposed in all of the Ti–Ti pairs at 3.43 Å, all at 4.03 Å and all at 4.09 Å)", "energy_meV_per_magnetic_atom": -15.8}, {"order": "spins opposed in half of the Ti–Ti pairs at 3.43 Å, all at 4.03 Å and all at 4.09 Å", "energy_meV_per_magnetic_atom": -15.4}, {"order": "spins opposed in none of the Ti–Ti pairs at 3.43 Å, all at 4.03 Å and all at 4.09 Å", "energy_meV_per_magnetic_atom": -14.9}, {"order": "spins opposed in all of the Ti–Ti pairs at 3.43 Å, all at 4.03 Å and none at 4.09 Å", "energy_meV_per_magnetic_atom": -11.1}, {"order": "parallel spins", "energy_meV_per_magnetic_atom": 0}]}, "structure": {"cell": {"a": 6.331, "b": 10.829, "c": 4.022}, "sites": [["Tl", "2a", 0, 0, 0], ["Ti", "4j", 0, 0.3115, 0.5], ["F", "2c", 0.5, 0, 0.5], ["F", "4i", 0, 0.3052, 0], ["F", "8q", 0.1931, 0.1491, 0.5]], "relaxed_in": "r²SCAN+U (U = 1.4 eV on Ti)", "starting_structure": "a calculated one from the Alexandria database"}, "ground_state": {"method": "r²SCAN+U", "program": "dft", "energy_above_hull_meV_per_atom": 16}, "notes_on_the_results": {"notes": ["By their coarse meshes of k-points, the list's energies can be several meV off.", "Spins are opposed in all of the Ti–Ti pairs at 3.43 Å and in all at 4.02 Å. The pairs that F bridges at over 140° are Ti–F–Ti at 4.02 Å (176°) and 4.08 Å (180°), all opposed.", "This is the lowest state found from 13 collinear starts. The list's distances and energies, per Ti, are from rougher runs with fewer k-points, on the structure relaxed from parallel spins. With the two compared states relaxed and with the full k-points, this state lies 16.0 meV per Ti below parallel spins. The list leaves out further states, from −10.7 up.", "The electrons with a U may settle in several states, and this is the lowest that a search found in this cell."]}}